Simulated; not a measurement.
{"formula": "LaRhAs", "space_group": "P6_3/mmc", "property": "orbital make-up of the electronic states", "method": {"name": "r²SCAN, with Löwdin's projections of the states", "program": "our DFT code", "known_error": "In our tests on 61 crystals, our DFT code and VASP agreed within 0.05 eV on a centre and 1 point on a share nine times in ten, but another choice of orbitals often changes a share by 10 to 60% of itself, and typically moves a centre by 0.1 eV, or by 0.3 for an early metal's d and 0.7 for a metal's p."}, "notes": ["Our DFT code projects the states on free atoms' orbitals, made orthogonal by Löwdin's method, and our own script averages over energy, so counts and shares are approximate.", "A shell's centre is the mean energy of the middle 80% of its filled states, over all its element's atoms, and its marks are the means around their 10% and 90% points. Its count includes its share of the bonds, so a formally empty shell has one too.", "Energies are from the Fermi level, and states are counted down to −12 eV, or −17 for La 5d, As 4s and As 4p. A shell may have gaps between its marks, so its centre is a mean and needn't be a level. Weight in a distant band can pull a mark far out, and the centre too.", "Densities of states are of both spins, and are converged to about 5%, except beside narrow peaks and in dips. Those at the Fermi level are averaged over about 0.1 eV, so beside a steep edge they take in its tail.", "The rest of the states lies in shells that aren't named, such as most elements' outer s, or in no orbital, as between the atoms. Most metals' empty p shells aren't projected on, so their neighbours' counts and shares take in part of that weight.", "The d shell of La is wide enough to take in part of the neighbours' states, so its weight in the filled states and at the Fermi level can be too high.", "The f shell of La is empty in the free atom, so its count is mixed in from other states, and its weight in the filled states and at the Fermi level depends much on the projection."], "values": {"filled_shells": {"La 5d": {"electrons_per_atom": 2.0, "centre_eV": -2.52, "lower_mark_eV": null, "upper_mark_eV": -0.4}, "La 4f": {"electrons_per_atom": 0.2, "centre_eV": -1.58, "lower_mark_eV": -4.3, "upper_mark_eV": -0.2}, "Rh 4d": {"electrons_per_atom": 8.4, "centre_eV": -2.21, "lower_mark_eV": -4.2, "upper_mark_eV": -0.7}, "As 4s": {"electrons_per_atom": 1.5, "centre_eV": -11.14, "lower_mark_eV": -11.4, "upper_mark_eV": -8.7}, "As 4p": {"electrons_per_atom": 3.6, "centre_eV": -3.29, "lower_mark_eV": -4.8, "upper_mark_eV": -0.5}}, "states_at_the_fermi_level_per_eV_per_atom": 0.79, "mean_states_per_eV_per_atom_in_ranges_from_the_fermi_level": {"−1.5 to 0 eV": 0.86, "−0.3 to 0 eV": 0.73, "0 to 0.3 eV": 0.57, "0 to 1.5 eV": 0.51}, "shares_at_the_fermi_level_percent": {"Rh 4d": 42, "As 4p": 28, "La 5d": 20, "La 4f": 4, "As 4s": 1, "the rest": 5}, "states_at_the_fermi_level_per_eV_per_atom_of_its_element": {"La 5d": 0.47, "La 4f": 0.098, "Rh 4d": 0.99, "As 4s": 0.02, "As 4p": 0.67}}, "structure": {"cell": {"a": 4.268, "c": 16.76}, "sites": [["La", "2a", 0, 0, 0], ["La", "2b", 0, 0, 0.25], ["Rh", "4f", "1/3", "2/3", 0.1216], ["As", "4f", "1/3", "2/3", 0.6274]], "relaxed_in": "r²SCAN", "starting_structure": "a calculated one from the Alexandria database"}, "ground_state": {"method": "r²SCAN", "program": "our DFT code", "energy_above_hull_meV_per_atom": 26, "magnetic_order": "none"}, "notes_on_the_results": {"notes": ["Part of La 5d lies far down, among the s bands, which pull its lower mark down to −7.7 eV, so that isn't given as a value.", "Within 1.5 eV of the Fermi level the density of states, per eV and atom and averaged over about 0.1 eV, is highest (1.30) at −0.45 eV. It stays above half of that from −0.68 to −0.33 eV. Within 1.5 eV of the Fermi level it is lowest (0.31) at +0.35 eV.", "The remaining notes are on the crystal's structure and ground state.", "The crystal lies 26 meV per atom above another structure of this formula, a measured one (COD 1532308) in space group I4_1md."]}, "run_times": {"this_property": ["Our DFT code, r²SCAN single point with density of states (12 atoms, 300 k-points, 1,296-point k-mesh for the density of states): 31 s on 16 vCPUs (Intel Xeon)."]}}